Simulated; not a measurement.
{"step": "Hf(CH3O)(MeCp)2(NH)* → Hf(CH3OH)(MeCp)2N*", "abbreviations": {"MeCp": "methylcyclopentadienyl, C6H7"}, "face": "HfN(100)", "about": "Part of a network of reactions for the thermal atomic layer deposition of HfN on itself. The slab was cut from the crystal at rev-vdW-DF2's lattice (a = 4.529 Å), and is 6.9 Å thick, with its lowest 50% of atoms held and Hf and N outermost. In rev-vdW-DF2 it had the lowest surface energy of 6 endings with the film's own formula, of 6 low-index faces that aren't polar, each in its smallest cell. In rev-vdW-DF2's tests of this slab with Cl, CO and an adatom, a finer k-mesh than the energies' moved an energy of adsorption by up to 0.02 eV (1.1%), a wider cell (where the site was the same) by 0.01 eV (0.6%), and more held layers by 0.07 eV (3.0%), where the percentages are of those energies' mean size. Its low work function can bring the program's warning of density in the vacuum, but 7.5 Å more vacuum moved the energies of NH₃, NH₂ and Br by at most 0.001 eV (0.1% of their binding). Vibrations are taken on a rigid slab, so by the reduced mass the stretch of a bond to one of its N, other than H's, can be a quarter or more too low.", "method": "Plane-wave PAW DFT in our DFT code. rev-vdW-DF2 made the structures and vibrations, from starts that learned potentials proposed, and r²SCAN+rVV10, optB88-vdW and RPBE are single points on those structures. optB88-vdW is close kin to rev-vdW-DF2, so their agreement shows little, and RPBE has no dispersion, so it binds large fragments too weakly. A star marks what is adsorbed. Each fragment is alone in its cell on a clean face, where a film that grows is crowded and rough. Energies are electronic, with no zero-point energy unless they say so. The slab is Hf60N60, with its lowest 60 atoms held, in a cell of 1.54 nm² by 27.5 Å, with a dipole correction. Its k-mesh is 2×2 shifted for structures and 3×3 shifted for energies, which are extrapolated from a Gaussian smearing of 0.2 eV. Each energy had a search for lower electronic states. rev-vdW-DF2's also tested for a magnet, and the other methods have spin only where it found one. Wavenumbers are with the slab held still, so by the reduced mass the stretch of a bond to one of its atoms is too low, by up to about half where that atom is much the lighter. Reactants and products are each at their lowest found, and apart, from runs that aren't among those timed here. Atoms count as bonded within 1.22 times the sum of their covalent radii plus 0.1 Å, and hollows of different stacking aren't told apart.", "search": "The learned potential PET-MAD began 18 scans and 40 guesses with the bonds half made, and refined the lowest. Another learned potential climbed from 32 copies of the lowest tops. DFT tried 4 of the lowest paths, and a lower one may exist. Moves between sites and conformers are taken to be faster than the step. One calculator jumped between all these structures, which is the likely cause of any warning on its trajectory's energy.", "known_errors": ["Against 15 barriers of small molecules on Ru, Rh, Ir and NiAl, derived from measurements (three are those of functionals that match molecular beams, one of them RPBE), the mean absolute error was 0.41 eV (46% of the mean size) in rev-vdW-DF2, 0.50 (55%) in r²SCAN+rVV10, 0.35 (39%) in optB88-vdW and 0.16 (18%) in RPBE. On average rev-vdW-DF2 put the 7 from the gas 0.56 eV (77%) too low, the 5 splittings on the surface 0.29 eV (31%) too low and the 3 recombinations 0.28 eV (22%) too high. In rev-vdW-DF2, 29 differences between them of over 0.2 eV (0.87 on average) were 58% off, and 86% had the right sign. So rev-vdW-DF2 missed our pass mark (0.2 eV and 25%, with differences under 50% off and 85% right in sign). RPBE met it. Trends between faces are barely tested. No measured case had a halogen, a precursor or a large ligand, or was on Mo or a silicide.", "In all 26 whole reactions that were checked against tabulated enthalpies (of metal halides, carbonyls and RuO₄), all four methods put the way from the gaseous precursor to the film too far uphill, by a mean 1.6 to 1.9 eV a molecule (47% to 57% of the mean size). Their spread doesn't show this error, and how it's shared among the steps is unknown.", "A random 162 steps were searched again on PET-MAD alone, about three times as hard and from another seed. In rev-vdW-DF2 its top was over 0.1 eV lower (about 14% of a typical barrier) in 24, and that much higher in 11. Only 10 of the lower ones were converged saddles that lead to the products, and those were at most 0.5 eV lower.", "As a test of the program alone, VASP made r²SCAN+rVV10 single points on the same structures for 1099 steps of smaller fragments without spin. Its barriers differed from our DFT code's by a mean 0.004 eV (0.6% of their mean size), and by at most 0.03."], "outcome": "The top is a saddle that was converged on DFT's forces, with a negative curvature along its mode. DFT relaxations from its two sides gave the structures before and after it. Those could stop at 0.05 eV/Å, so either may be a shelf and no true minimum.", "top_above_the_reactants_eV": {"rev-vdW-DF2": 2.51, "r²SCAN+rVV10": 2.75, "optB88-vdW": 2.6, "RPBE": 1.78, "range": "0.97 eV, 40% of their mean size (0.24 eV without RPBE)"}, "reaction_energy_eV": {"rev-vdW-DF2": 1.83, "r²SCAN+rVV10": 1.94, "optB88-vdW": 1.86, "RPBE": 1.71, "range": "0.23 eV, 13% of their mean size (0.11 eV without RPBE)", "signs": "agree"}, "rates": {"about": "By transition-state theory, at kT/h over the highest in free energy of the top and the two sides, with no tunnelling, diffusion or count of equivalent paths. Where two fragments meet, a constant is per site, and is to be multiplied by both coverages. The adsorbate's atoms vibrate harmonically on a rigid slab, with imaginary modes and those under 50 cm⁻¹ raised to that, which understates the entropy of what is loosely bound.", "°C": [200, 300, 400], "forward": {"rev-vdW-DF2_zero_point_change_to_the_top_eV": -0.05, "rev-vdW-DF2_prefactor_over_the_top_at_300_°C_per_s": "9.3e+12", "log10_rate_constant_per_s": {"rev-vdW-DF2": [-13.3, -8.7, -5.5], "r²SCAN+rVV10": [-15.8, -10.8, -7.2], "optB88-vdW": [-14.2, -9.4, -6.1], "RPBE": [-5.5, -2.3, 0.0], "range": [10.3, 8.5, 7.2], "range_without_RPBE": [2.5, 2.1, 1.7]}}, "backward": {"rev-vdW-DF2_zero_point_change_to_the_top_eV": -0.08, "rev-vdW-DF2_prefactor_over_the_top_at_300_°C_per_s": "3.6e+12", "log10_rate_constant_per_s": {"rev-vdW-DF2": [6.1, 7.2, 8.0], "r²SCAN+rVV10": [4.8, 6.1, 7.1], "optB88-vdW": [5.6, 6.8, 7.7], "RPBE": [12.5, 12.6, 12.6], "range": [7.7, 6.5, 5.5], "range_without_RPBE": [1.3, 1.1, 0.9]}}}, "in_rev-vdW-DF2": {"apart": {"Hf(CH3O)(MeCp)2(NH)*": "Hf to 4 Hf and 1 N; C to 1 Hf (×2); O to 1 Hf; N to 1 Hf", "Hf(CH3OH)(MeCp)2N*": "Hf to 4 Hf and 1 N; C to 1 Hf (×2); O to 1 Hf; N to 1 Hf"}, "along_the_path": {"before": {"eV_against_the_top_on_the_structures_mesh": -2.41, "parting_N33–H34_Å": 1.03, "forming_O32–H34_Å": 4.07, "bonded": "Hf to 1 Hf; O to 1 Hf; N to 1 Hf"}, "top": {"eV_against_the_top_on_the_structures_mesh": 0.0, "parting_N33–H34_Å": 1.55, "forming_O32–H34_Å": 1.13, "bonded": "N to 1 Hf"}, "after": {"eV_against_the_top_on_the_structures_mesh": -0.32, "parting_N33–H34_Å": 2.66, "forming_O32–H34_Å": 1.04, "bonded": "Hf to 1 Hf; N to 1 Hf"}}, "at_the_top": {"bonds_to_the_slab_Å": {"N33–Hf(s)": [2.02]}, "own_bonds_Å": {"Hf1–C6": 2.58, "C2–C6": 1.5, "Hf1–C7": 2.57, "C6–C7": 1.42, "Hf1–C9": 2.56, "C7–C9": 1.42, "Hf1–C11": 2.51, "C9–C11": 1.42, "Hf1–C13": 2.51, "C6–C13": 1.42, "C11–C13": 1.43, "Hf1–C19": 2.54, "C15–C19": 1.5, "Hf1–C20": 2.54, "C19–C20": 1.43, "Hf1–C22": 2.58, "C20–C22": 1.42, "Hf1–C24": 2.53, "C22–C24": 1.41, "Hf1–C26": 2.5, "C19–C26": 1.42, "C24–C26": 1.43, "Hf1–O32": 2.31, "C28–O32": 1.43, "Hf1–N33": 1.95, "Hf1–H34": 2.14}, "bader_charge_e": -0.78, "bader_charges_e": {"Hf1": 2.11, "C2": 0.0, "C6": -0.09, "C7": -0.17, "C9": -0.15, "C11": -0.16, "C13": -0.17, "C15": -0.02, "C19": -0.1, "C20": -0.18, "C22": -0.13, "C24": -0.16, "C26": -0.15, "C28": 0.44, "O32": -1.16, "N33": -1.5}, "work_function_eV": {"clean": 2.87, "with_it": 2.43}, "d_band_centre_of_the_bonded_atoms_when_clean_eV": 1.44, "largest_move_of_a_slab_atom_Å": 0.36, "wavenumbers_cm-1": "717i 25 32 41 58 69 78 93 97 108 128 134 150 165 172 192 213 221 238 242 247 259 275 282 307 327 334 338 344 522 597 602 606 609 628 633 750 756 765 776 802 812 828 841 843 859 868 924 925 946 976 1002 1013 1017 1024 1032 1036 1039 1058 1060 1064 1134 1180 1212 1223 1224 1232 1318 1326 1346 1350 1379 1384 1390 1393 1396 1409 1428 1432 1452 1467 1472 1481 1490 1723 2804 2858 2866 2891 2929 2944 2969 2981 2995 3086 3118 3122 3125 3128 3138 3147 3150", "structure_Å": "Hf1 0.00 0.00 4.05; C2 2.21 -2.66 3.12; H3 2.30 -1.97 2.27; H4 3.21 -3.10 3.31; H5 1.54 -3.50 2.86; C6 1.71 -1.91 4.31; C7 0.60 -2.25 5.14; H8 -0.02 -3.13 5.03; C9 0.51 -1.30 6.20; H10 -0.22 -1.30 7.00; C11 1.54 -0.35 6.01; H12 1.75 0.51 6.64; C13 2.27 -0.71 4.84; H14 3.13 -0.19 4.42; C15 0.22 3.31 2.83; H16 -0.46 4.02 2.31; H17 1.00 3.91 3.31; H18 0.74 2.64 2.10; C19 -0.54 2.47 3.81; C20 -0.20 2.27 5.18; H21 0.65 2.71 5.68; C22 -1.21 1.48 5.78; H23 -1.24 1.16 6.82; C24 -2.15 1.12 4.78; H25 -3.03 0.50 4.91; C26 -1.73 1.74 3.56; H27 -2.22 1.63 2.59; C28 -1.71 -2.63 2.88; H29 -2.03 -2.87 3.91; H30 -0.80 -3.23 2.66; H31 -2.53 -2.91 2.20; O32 -1.46 -1.23 2.75; N33 0.67 0.06 2.23; H34 -0.53 -0.92 2.19; Hf(s) 0.87 0.20 0.23"}}, "run_times": ["a search for a fragment's poses with the learned potential PET-MAD (154 atoms): 2,157 s on 16 vCPUs (Intel Xeon).", "a search for a step's saddles with the learned potential PET-MAD (154 atoms): 4,132 s on 16 vCPUs (Intel Xeon).", "rev-vdW-DF2 search for a saddle and its ends in our DFT code, with the learned potential PET-MAD choosing the steps, 2 runs (154 atoms): 2,205 to 11,936 s each on 16 vCPUs (AMD EPYC, Intel Xeon).", "rev-vdW-DF2 relaxation of a slab in our DFT code (120 atoms): 125 s on 16 vCPUs (AMD EPYC).", "a run of our DFT code that needed more memory, 2 runs (120 to 154 atoms): 345 to 367 s each on 16 vCPUs (AMD EPYC, Intel Xeon).", "rev-vdW-DF2 single point on a slab in our DFT code, with a search for lower electronic states, 2 runs (120 to 154 atoms): 585 to 1,102 s each on 32 vCPUs (AMD EPYC, Intel Xeon).", "r²SCAN+rVV10 single point on a slab in our DFT code, with a search for lower electronic states, 2 runs (120 to 154 atoms): 667 to 994 s each on 16 vCPUs (AMD EPYC, Intel Xeon).", "optB88-vdW single point on a slab in our DFT code, with a search for lower electronic states, 2 runs (120 to 154 atoms): 296 to 323 s each on 16 vCPUs (Intel Xeon).", "RPBE single point on a slab in our DFT code, with a search for lower electronic states, 2 runs (120 to 154 atoms): 226 to 285 s each on 16 vCPUs (AMD EPYC, Intel Xeon).", "rev-vdW-DF2 single point on a slab in our DFT code, with a search for lower electronic states (120 atoms): 122 s on 16 vCPUs (AMD EPYC).", "searches for saddles and their ends with a learned potential, and not DFT (154 atoms): 15 s on one shared H100.", "rev-vdW-DF2 force constants of an adsorbate by finite differences in our DFT code, 6 runs (154 atoms): 2,079 to 2,814 s each on 16 vCPUs (AMD EPYC, Intel Xeon)."]}